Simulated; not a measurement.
{"formula": "CuIn4AlSe8", "space_group": "P-42m", "property": "band gap", "method": {"name": "HSE06, without phonons or spin–orbit coupling, but for the values that name the coupling", "program": "dft", "known_error": "In our tests on 80 compounds of Cu or Ag, HSE06 missed the measured gap by 0.35 eV on average, and was usually too narrow."}, "structure": {"cell": {"a": 5.789, "c": 11.211}, "sites": [["Cu", "1a", 0, 0, 0], ["In", "4m", 0, 0.5, 0.2447], ["Al", "1b", 0.5, 0.5, 0.5], ["Se", "4n", 0.2436, 0.2436, 0.3952], ["Se", "4n", 0.2562, 0.2562, 0.8927]], "relaxed_in": "r²SCAN+rVV10", "starting_structure": "a calculated one, made by putting other elements into a structure from the Materials Project or the Crystallography Open Database and relaxing it with the learned potential PET-OMat"}, "values": {"band_gap_eV": 1.31, "gap_type": "direct", "valence_top_at": "Γ", "conduction_bottom_at": "Γ", "least_direct_gap_eV": 1.31, "band_gap_with_spin_orbit_eV": 1.29}, "ground_state": {"method": "r²SCAN+rVV10", "program": "dft", "energy_above_hull_meV_per_atom": 8, "band_gap_eV": 0.65, "magnetic_order": "none"}, "notes_on_the_results": {"notes": ["The gap with spin–orbit coupling is HSE06's, less the 0.02 eV that the coupling takes from the gap in r²SCAN on this structure."]}, "run_times": {"this_property": ["HSE06 single point with band energies (14 atoms, 75 k-points, bands at 9 k-points): 76 s on 16 vCPUs (AMD EPYC).", "r²SCAN single point, 2 runs (14 atoms): 16 s (32 k-points) and 30 s (100 k-points) on 4 vCPUs (AMD EPYC).", "r²SCAN single point with band energies (14 atoms, 64 k-points, bands at 59 k-points): 22 s on 16 vCPUs (AMD EPYC).", "r²SCAN single point with band energies (14 atoms, 64 k-points, bands at 20 k-points): 32 s on 4 vCPUs (AMD EPYC).", "r²SCAN+SOC single point with band energies (14 atoms, 75 k-points, with a search for the band edges over many further k-points): 95 s on 16 vCPUs (AMD EPYC).", "Together these used 57 vCPU-minutes.", "Of these, the runs added for a study of the band edges with spin–orbit coupling (methods run: r²SCAN, r²SCAN+SOC) used 36 vCPU-minutes.", "A calculation may also rest on runs that weren't added for it."]}}